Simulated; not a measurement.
{"formula": "BaSr2InO", "space_group": "P4/mmm", "property": "magnetic ground state among collinear orders", "method": {"name": "r²SCAN+rVV10", "program": "our DFT code", "known_error": "On metals with no moment on V to Ni or in an f shell in our tests, it told rightly whether a magnet has a net moment or is an antiferromagnet in 4 of 7, gave moments to 7 of 18 that have no magnetic order, and made weak magnets' moments several times too large. Its competing phases and elements may have used any of our builds. Put on one zero, their energies agreed within 0.13 meV per atom in nine of ten, but about one magnetic run in fifty ended in another state."}, "notes": ["The moments are spins alone, and a site's is that within a sphere whose radius is about 0.4 of its atom's shortest bond."], "caution": "Some of these results are doubtful; see the notes after them.", "structure": {"cell": {"a": 5.172, "c": 5.506}, "sites": [["Ba", "1a", 0, 0, 0], ["Sr", "2e", 0, 0.5, 0.5], ["In", "1c", 0.5, 0.5, 0], ["O", "1b", 0, 0, 0.5]], "relaxed_in": "r²SCAN+rVV10", "starting_structure": "a calculated one from the Alexandria database"}, "values": {"magnetic_order": "antiferromagnetic", "kind_of_order_is_decided_in_this_method": true, "net_moment_μB_per_formula_unit": 0.0, "site_moments_μB": {"In": [0.19, -0.19]}, "list_of_orders": [{"order": "the ground state's order (spins opposed in 1/4 of the In–In pairs at 5.17 Å and half at 5.50 Å)", "energy_meV_per_magnetic_atom": -2.8}, {"order": "parallel spins", "energy_meV_per_magnetic_atom": 0}, {"order": "spins opposed in none of the In–In pairs at 5.17 Å and all at 5.50 Å", "energy_meV_per_magnetic_atom": 8.4}, {"order": "spins opposed in half of the In–In pairs at 5.17 Å and all at 5.50 Å", "energy_meV_per_magnetic_atom": 12.8}]}, "ground_state": {"method": "r²SCAN+rVV10", "program": "our DFT code", "energy_above_hull_meV_per_atom": 29}, "repeats": [{"of": "relaxation and ground state", "report": ["VASP relaxed BaSr₂InO again in r²SCAN+rVV10, from our DFT code's structure but with its own starting spins, with VASP's own PAW files and energies of the elements. Our DFT code's values are in brackets.", "It has space group P4/mmm, with a = 5.179 Å (5.172 Å), c = 5.513 Å (5.506 Å).", "Formation energy: −1.461 eV per atom (−1.460).", "Volume: 29.57 Å³ per atom (29.46).", "Gap: 0.00 eV (0.00).", "Net moment: 0.00 μB per formula unit (0.00).", "Largest site moment: 0.25 μB (0.19).", "Magnetism: antiferromagnetic, with no net moment. Spins are opposed in half of the In–In pairs at 5.18 Å and in none at 5.51 Å. The spins form (110) layers 3.7 Å apart, two up and two down. The moments within atomic spheres, whose radii are about 0.4 of each atom's shortest bond and so grow with it, are In ±0.25 μB. DFT often gives a metal weak moments that the real one lacks, so these may not be real.", "This is the lowest state found from eight collinear starts. On the structure relaxed from parallel spins, rougher runs with fewer k-points give the states these energies in meV per In, by the share of In–In pairs that are opposed: this order (half at 5.18 Å), −8.2; parallel, 0; no moments, +11.0. With each relaxed and with the full k-points, this state lies 10.8 meV per In below parallel spins.", "This order strains the crystal by up to 0.6% and shifts atoms by up to 0.01 Å, which is averaged out in the structure above."], "run_times": {"this_calculation": ["VASP, r²SCAN+rVV10 single point, 13 runs: from 58 s (5 atoms, 150 k-points, light settings) to 63 min (10 atoms, 96 k-points, spin-polarised, light settings) on 4 vCPUs, summing to 2.2 h.", "VASP, r²SCAN+rVV10 single point, 2 runs (20 atoms, 48 k-points, spin-polarised, light settings): 9.7 to 13 min each on 16 vCPUs (AMD EPYC).", "The learned potential PET-OMat, finite-difference Hessian to precondition DFT's relaxation, 4 runs: from 9 s to 13 s (both of those: 20 atoms) on 4 vCPUs (Intel Xeon), summing to 43 s.", "VASP, r²SCAN+rVV10 relaxation, 3 runs (spin-polarised, 3 steps): from 5.0 min (5 atoms, 128 k-points) to 55 min (20 atoms, 32 k-points) on 16 vCPUs, summing to 1.8 h.", "VASP, r²SCAN+rVV10 relaxation (20 atoms, 80 k-points, spin-polarised, 3 steps): 40 min on 32 vCPUs (AMD EPYC).", "VASP, r²SCAN+rVV10 single point with band energies (20 atoms, 80 k-points, bands at 72 k-points, spin-polarised): 58 min on 32 vCPUs (AMD EPYC).", "Together these used 95 vCPU-hours."]}}], "notes_on_the_results": {"notes": ["By their coarse meshes of k-points, the list's energies can be several meV off.", "Spins are opposed in 1/4 of the In–In pairs at 5.17 Å and in half at 5.51 Å. The spins form (101) layers 3.8 Å apart, two up and two down. DFT often gives a metal weak moments that the real one lacks, so this one's may not be real.", "This is the lowest state found from eight collinear starts. The list's distances and energies, per In, are from rougher runs with fewer k-points, on the structure relaxed from parallel spins. With the two compared states relaxed and with the full k-points, this state lies 11.1 meV per In below parallel spins. The list leaves out the state without moments, which lies at +13.7.", "In its magnetic order, a distortion strains the crystal by up to 0.8%, which is averaged out in the structure that is given."]}}